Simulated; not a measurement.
{"material": "amorphous SiO₂/largely crystalline HfO₂ with an oxide layer of 75% Ta and 25% Pr", "family": "dipole layers between amorphous silica and largely crystalline hafnia", "design": {"dopant": "Pr", "codopant": "Ta", "share": 75}, "added_cations_1e14_per_cm2": {"Pr": 1.81, "Ta": 5.44}, "method": "Learned potentials made this structure. NEP89 quenched the two films, and PET-MAD relaxed them, and then, with every mass set to 25 u, melted the middle of the stack at 5000 K, held it at 3200 K for 4.5 ps, cooled it to 1400 K in 9 ps and then to 100 K, and relaxed it. r²SCAN in our DFT code at 500 eV (PAW, Γ point, dipole correction) then relaxed it for up to 12 steps, towards 0.12 eV/Å. Atoms tagged 0 stayed where the potentials put them, and those tagged 2 moved as one body. The undoped stacks' and crystalline oxides' values were calculated beforehand in our DFT code, with the same PAW files. A threshold shift is the vacuum step of a blank, which is the same stack with a layer of HfO₂, less this stack's. The learned potential is poor for open 4f shells, so it melted La in place of Pr, and only the DFT relaxation tells the two apart. There Pr is trivalent, with its 4f electrons held in the core, so their levels are left out of the gap.", "check_against_measurements": "This method missed its check: for six elements, differences between mean shifts were 0.32 V off, where 0.25 was allowed and predicting no change gives 0.44. That supports a large change's direction, and not its size. The other quantities are unchecked. No measured shift was compared for Pr.", "limits": "There is no silicon channel, gate metal or fixed charge, and the layer was put at the interface by hand. The potentials have no explicit long-range electrostatics. PET-MAD's energies favour large dipoles more than r²SCAN's do, so it probably exaggerates differences between layers. The slab's free faces can set its gap. The melt's height is fixed by an assumed volume for each oxide, which the added thickness mostly repeats.", "note": "This is one small glass. Its step scatters from glass to glass by 0.6 to 1.2 V, depending on the layer, so only the mean of many is a prediction. A state's shares are as our DFT code divides it among the atoms, and another division would give other shares.", "caution": "Some of these results are doubtful; see the notes after them.", "zero_of_the_shifts": "The blank only adds HfO₂ to HfO₂, which should shift nothing, yet its vacuum step lies 0.26 ± 0.05 V from that of the stack with no layer, for an unknown cause. So the zero of these shifts is unsure by about that much, and those from the blank were mostly more negative than the measured ones. This layer's mean shift is negative from the blank and positive from the stack with no layer, so the calculation doesn't show which way it moves a threshold.", "threshold_shift_of_all_cells_V": {"mean": -0.26, "standard_error": 0.074, "cells": 127, "mean_from_the_stack_with_no_layer": 0.009}, "r2SCAN": {"vacuum_step_hafnia_less_silica_eV": -1.118, "slab_gap_eV": 3.817, "highest_filled_state_shares": {"Si": 0.0, "O": 0.94, "Hf": 0.05, "Ta": 0.0, "Pr": 0.0}, "lowest_empty_state_shares": {"Si": 0.01, "O": 0.36, "Hf": 0.07, "Ta": 0.55, "Pr": 0.0}, "threshold_shift_V": -0.13, "largest_force_left_eV_per_angstrom": 0.082, "dopants": {"Pr": {"effective_coordination_number": 5.89, "oxygen_bond_angstrom": 2.451, "share_of_its_oxygens_on_Si": 0.25, "share_of_its_oxygens_on_Hf": 0.5}, "Ta": {"effective_coordination_number": 4.58, "oxygen_bond_angstrom": 1.905, "share_of_its_oxygens_on_Si": 0.31, "share_of_its_oxygens_on_Hf": 0.46}}, "Si_O_Si_bridges": 43, "oxygens_on_one_Si": 10, "O_O_bonds": 0}, "structure_from_the_learned_potentials": {"cell_angstrom": [10.5, 10.5, 30.0], "elements": "Si O O O O O O Si O Si O O Si O Si Si O O O O O O O Si O Si Si Si O Si O O Si O Si O O O Si Si O O O O O O Si Si O O O O O O Si Si O O O O O Si Si O O O O Si O Si O Si Hf O O Hf O O Hf Hf Hf O O Hf O O Hf O O O O O O Hf Hf O O Hf O O O O O O O O Hf O O Hf O O Hf Hf O O Hf O O O O O O Hf O Hf O O O Hf O O O Hf Hf Hf Hf O O O O O Hf Hf O O Ta O O O O O Ta Pr Pr Ta O O Ta Ta O O O O O O O O O Ta", "tags": "11101010101011101001100101010110001111101001011000011100110100110100000121111222111222112121221211121112111222122122121122212111121221212121222211111111111111111111111111", "positions_angstrom": [[0.641, 9.004, 17.216], [3.182, 10.234, 11.341], [3.651, 6.057, 17.405], [4.388, 4.452, 6.328], [2.585, 7.685, 11.66], [7.135, 4.186, 6.261], [1.991, 1.977, 12.219], [8.097, 5.47, 6.636], [9.412, 2.198, 18.636], [2.338, 1.19, 6.072], [6.408, 1.173, 10.073], [5.652, 2.505, 7.705], [5.769, 6.298, 9.318], [7.254, 6.513, 10.049], [0.658, 2.452, 13.016], [0.326, 8.301, 8.697], [8.503, 6.87, 13.702], [5.387, 7.601, 8.306], [7.51, 8.94, 7.239], [5.863, 4.191, 12.935], [5.526, 3.889, 17.151], [2.685, 3.723, 8.04], [7.8, 0.941, 7.83], [0.649, 4.282, 10.662], [9.202, 10.196, 5.684], [5.799, 2.571, 13.164], [0.176, 9.542, 6.015], [3.2, 6.206, 11.351], [9.549, 5.746, 5.936], [3.28, 1.364, 11.497], [5.747, 7.648, 16.76], [5.148, 8.707, 6.044], [6.307, 1.23, 8.477], [0.181, 9.492, 7.629], [2.045, 9.101, 11.089], [3.73, 5.772, 12.852], [9.466, 7.771, 9.498], [4.5, 6.217, 10.352], [8.816, 6.226, 9.517], [5.132, 10.328, 6.3], [10.337, 8.839, 15.775], [1.743, 5.409, 6.1], [5.978, 4.854, 8.542], [2.024, 5.197, 10.851], [0.517, 6.892, 7.907], [3.321, 1.87, 9.928], [5.282, 5.628, 13.413], [0.481, 6.482, 6.333], [0.49, 7.967, 5.547], [2.345, 2.781, 5.615], [3.814, 0.568, 5.755], [8.785, 0.394, 11.039], [1.61, 8.738, 9.563], [2.163, 9.203, 19.293], [2.765, 4.144, 6.47], [6.256, 7.944, 6.975], [9.908, 5.292, 10.293], [0.819, 2.98, 14.547], [8.501, 5.274, 8.212], [4.544, 1.886, 12.37], [6.557, 0.323, 5.637], [7.849, 10.387, 6.568], [7.214, 0.661, 11.394], [0.69, 9.688, 11.718], [1.267, 0.123, 5.443], [0.973, 3.013, 9.65], [5.297, 0.058, 7.926], [2.272, 2.344, 8.786], [1.971, 1.234, 7.656], [5.749, 4.013, 7.151], [7.004, 6.656, 6.356], [9.824, 10.385, 12.2], [9.804, 2.207, 24.122], [1.511, 2.136, 18.899], [2.815, 8.508, 15.129], [0.059, 5.608, 20.528], [0.006, 5.967, 15.497], [3.406, 3.956, 24.549], [1.964, 7.455, 23.027], [4.554, 5.704, 24.115], [2.589, 3.904, 19.014], [6.997, 7.434, 20.825], [6.451, 3.978, 20.826], [9.802, 5.707, 24.131], [5.804, 5.705, 22.53], [5.846, 0.454, 24.496], [0.188, 2.174, 20.438], [1.711, 3.878, 20.866], [8.654, 7.458, 24.557], [4.314, 9.883, 17.595], [8.658, 0.463, 24.557], [1.674, 0.523, 20.91], [8.655, 3.955, 24.552], [4.553, 9.202, 24.121], [0.488, 9.266, 20.444], [0.554, 9.2, 22.545], [8.361, 7.037, 16.93], [6.163, 9.543, 16.651], [3.415, 1.646, 16.954], [0.597, 3.958, 24.495], [7.064, 9.238, 18.752], [5.07, 10.216, 15.164], [9.682, 3.858, 20.815], [3.082, 9.203, 22.733], [1.31, 5.561, 18.944], [4.526, 7.74, 19.958], [2.694, 7.196, 19.119], [8.333, 2.208, 22.733], [0.598, 0.457, 24.495], [7.219, 7.457, 23.024], [1.494, 7.628, 17.402], [3.406, 7.455, 24.548], [9.805, 9.206, 24.132], [5.63, 5.803, 20.429], [8.332, 9.209, 22.746], [3.078, 5.705, 22.732], [8.238, 0.659, 18.917], [0.56, 2.206, 22.54], [7.03, 0.519, 20.793], [4.497, 0.246, 20.236], [0.552, 5.71, 22.543], [3.085, 2.204, 22.738], [5.847, 3.962, 24.496], [5.673, 2.133, 20.387], [3.406, 0.453, 24.552], [5.753, 9.233, 20.397], [5.283, 5.753, 15.038], [6.637, 9.763, 12.043], [3.987, 2.53, 19.468], [7.22, 0.458, 23.029], [1.68, 7.329, 20.893], [8.331, 5.708, 22.742], [5.846, 7.451, 24.491], [8.277, 7.377, 19.014], [7.217, 3.958, 23.023], [2.961, 0.616, 18.856], [4.553, 2.205, 24.128], [7.472, 0.641, 16.823], [5.807, 2.211, 22.545], [9.638, 0.335, 20.429], [0.596, 7.457, 24.505], [5.807, 9.201, 22.538], [1.968, 3.955, 23.023], [1.969, 0.454, 23.024], [7.354, 8.8, 15.018], [6.66, 1.999, 18.646], [3.285, 10.172, 15.785], [3.46, 3.942, 14.812], [9.664, 7.599, 20.485], [10.158, 1.186, 13.088], [1.79, 3.917, 16.976], [8.073, 3.454, 16.195], [9.266, 7.335, 15.366], [2.375, 6.272, 15.361], [9.93, 4.221, 17.327], [6.632, 2.471, 16.543], [3.829, 5.326, 19.841], [9.165, 5.621, 18.98], [2.468, 2.698, 15.597], [7.32, 8.377, 13.233], [1.618, 10.305, 17.088], [0.15, 3.686, 12.092], [7.095, 1.86, 12.485], [6.52, 6.033, 18.625], [6.03, 6.979, 12.882], [2.576, 0.964, 14.629], [5.902, 2.311, 14.783], [9.047, 9.228, 12.992], [9.958, 9.173, 18.385], [5.435, 5.844, 16.969]]}, "structure_after_r2SCAN": {"cell_angstrom": [10.5, 10.5, 30.0], "elements": "Si O O O O O O Si O Si O O Si O Si Si O O O O O O O Si O Si Si Si O Si O O Si O Si O O O Si Si O O O O O O Si Si O O O O O O Si Si O O O O O Si Si O O O O Si O Si O Si Hf O O Hf O O Hf Hf Hf O O Hf O O Hf O O O O O O Hf Hf O O Hf O O O O O O O O Hf O O Hf O O Hf Hf O O Hf O O O O O O Hf O Hf O O O Hf O O O Hf Hf Hf Hf O O O O O Hf Hf O O Ta O O O O O Ta Pr Pr Ta O O Ta Ta O O O O O O O O O Ta", "tags": "11101010101011101001100101010110001111101001011000011100110100110100000121111222111222112121221211121112111222122122121122212111121221212121222211111111111111111111111111", "positions_angstrom": [[0.682, 8.511, 16.945], [3.203, 10.121, 11.23], [3.701, 5.694, 17.144], [4.388, 4.452, 6.328], [2.611, 7.576, 11.622], [7.135, 4.186, 6.261], [1.984, 1.847, 12.128], [8.097, 5.47, 6.636], [9.463, 1.659, 18.322], [2.338, 1.19, 6.072], [6.407, 1.102, 10.058], [5.652, 2.505, 7.705], [5.773, 6.296, 9.303], [7.258, 6.521, 10.042], [0.639, 2.288, 12.916], [0.326, 8.301, 8.697], [8.646, 6.598, 13.286], [5.387, 7.601, 8.306], [7.51, 8.94, 7.239], [5.913, 3.903, 12.762], [5.529, 3.478, 16.982], [2.685, 3.723, 8.04], [7.8, 0.941, 7.83], [0.624, 4.225, 10.644], [9.202, 10.196, 5.684], [5.834, 2.291, 13.058], [0.176, 9.542, 6.015], [3.194, 6.103, 11.281], [9.549, 5.746, 5.936], [3.281, 1.236, 11.416], [5.881, 7.219, 16.638], [5.148, 8.707, 6.044], [6.307, 1.23, 8.477], [0.181, 9.492, 7.629], [2.075, 8.986, 11.039], [3.73, 5.527, 12.731], [9.484, 7.753, 9.519], [4.486, 6.157, 10.294], [8.823, 6.209, 9.522], [5.132, 10.328, 6.3], [10.367, 8.346, 15.508], [1.743, 5.409, 6.1], [5.978, 4.854, 8.542], [1.996, 5.134, 10.78], [0.517, 6.892, 7.907], [3.336, 1.84, 9.888], [5.302, 5.327, 13.227], [0.481, 6.482, 6.333], [0.49, 7.967, 5.547], [2.345, 2.781, 5.615], [3.814, 0.568, 5.755], [8.797, 0.18, 10.874], [1.66, 8.663, 9.505], [2.173, 8.694, 19.024], [2.765, 4.144, 6.47], [6.256, 7.944, 6.975], [9.881, 5.238, 10.298], [0.83, 2.65, 14.492], [8.501, 5.274, 8.212], [4.564, 1.661, 12.277], [6.557, 0.323, 5.637], [7.849, 10.387, 6.568], [7.233, 0.414, 11.282], [0.711, 9.547, 11.662], [1.267, 0.123, 5.443], [0.948, 2.964, 9.627], [5.297, 0.058, 7.926], [2.272, 2.344, 8.786], [1.971, 1.234, 7.656], [5.749, 4.013, 7.151], [7.004, 6.656, 6.356], [9.814, 10.217, 12.076], [9.773, 1.682, 23.849], [1.529, 1.638, 18.587], [2.799, 8.011, 14.818], [0.065, 5.103, 20.23], [0.057, 5.483, 15.184], [3.375, 3.431, 24.275], [1.932, 6.93, 22.754], [4.523, 5.179, 23.842], [2.636, 3.386, 18.781], [7.008, 6.912, 20.565], [6.459, 3.456, 20.576], [9.771, 5.182, 23.857], [5.773, 5.18, 22.257], [5.815, -0.071, 24.223], [0.207, 1.656, 20.144], [1.726, 3.352, 20.604], [8.623, 6.933, 24.284], [4.294, 9.38, 17.252], [8.626, -0.062, 24.284], [1.675, 0.014, 20.625], [8.624, 3.43, 24.279], [4.522, 8.677, 23.847], [0.482, 8.747, 20.158], [0.522, 8.675, 22.272], [8.392, 6.503, 16.585], [6.162, 9.114, 16.344], [3.507, 1.188, 16.696], [0.566, 3.433, 24.222], [7.125, 8.753, 18.487], [5.063, 9.703, 14.819], [9.698, 3.343, 20.477], [3.05, 8.678, 22.46], [1.345, 5.036, 18.67], [4.548, 7.229, 19.675], [2.712, 6.696, 18.851], [8.302, 1.683, 22.46], [0.566, -0.068, 24.222], [7.188, 6.932, 22.75], [1.511, 7.122, 17.132], [3.374, 6.93, 24.274], [9.774, 8.681, 23.859], [5.656, 5.282, 20.174], [8.301, 8.684, 22.473], [3.047, 5.18, 22.458], [8.26, 0.149, 18.659], [0.529, 1.681, 22.266], [7.034, 0.0, 20.541], [4.54, -0.302, 19.894], [0.521, 5.184, 22.27], [3.053, 1.679, 22.465], [5.816, 3.436, 24.222], [5.686, 1.606, 20.138], [3.375, -0.072, 24.278], [5.802, 8.697, 20.121], [5.271, 5.388, 14.846], [6.653, 9.472, 11.807], [3.999, 1.992, 19.239], [7.189, -0.067, 22.756], [1.668, 6.814, 20.617], [8.3, 5.183, 22.469], [5.814, 6.926, 24.218], [8.289, 6.835, 18.684], [7.186, 3.433, 22.75], [2.986, 0.102, 18.572], [4.522, 1.68, 23.854], [7.443, 0.205, 16.569], [5.776, 1.686, 22.272], [9.64, -0.174, 20.165], [0.565, 6.932, 24.232], [5.776, 8.676, 22.265], [1.937, 3.43, 22.749], [1.938, -0.071, 22.751], [7.37, 8.346, 14.775], [6.719, 1.552, 18.43], [3.283, 9.657, 15.46], [3.518, 3.486, 14.5], [9.657, 7.082, 20.174], [10.099, 1.066, 12.906], [1.947, 3.494, 16.723], [8.097, 3.059, 15.995], [9.325, 6.858, 15.049], [2.419, 5.728, 15.149], [10.066, 3.664, 17.037], [6.667, 2.074, 16.385], [3.868, 4.814, 19.554], [9.233, 5.116, 18.627], [2.584, 2.232, 15.352], [7.378, 8.063, 12.969], [1.659, 9.81, 16.798], [0.184, 3.616, 12.093], [7.136, 1.543, 12.446], [6.591, 5.516, 18.403], [6.059, 6.657, 12.704], [2.551, 0.516, 14.368], [5.871, 1.961, 14.654], [9.035, 9.087, 12.89], [10.005, 8.701, 18.104], [5.484, 5.428, 16.755]]}, "notes_on_the_results": {"known_limit": "Where our DFT code holds a lanthanide's 4f shell in the core, it uses pslibrary's PAW files with an added f projector. That projector was set by agreement with VASP, so a repeat in VASP isn't wholly independent. "}, "run_times": ["melt and quench of 2 cells with the learned potential PET-MAD, 64 runs (170 atoms): 3,091 to 5,997 s each on 4 vCPUs (AMD EPYC, Intel Xeon).", "r²SCAN relaxation in our DFT code, 128 runs (170 atoms): 136 to 836 s each on 16 vCPUs (AMD EPYC, Intel Xeon).", "HSE06 single point in our DFT code, 4 runs (170 atoms): 491 to 578 s each on 16 vCPUs (AMD EPYC)."]}